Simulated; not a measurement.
{"formula": "BaAl2O4", "space_group": "P6_322", "property": "pair of antisites", "of": {"defect": "Al and Ba on each other's sites", "charge": 0}, "method": {"name": "r²SCAN supercell, relaxed in a fixed cell", "program": "dft", "known_error": "It wasn't checked against measurement; in seven tests a larger cell changed it by up to 0.34 eV, and may change it by more where the two atoms aren't neighbours or leave their sites."}, "notes": ["Only the neutral defect was calculated, though in a crystal with a gap a charged one may cost less.", "The remaining notes are on the crystal's structure and ground state.", "The gap in r²SCAN is typically 20 to 30% too narrow, by our tests."], "values": {"energy_to_exchange_two_nearby_atoms_eV": null}, "structure": {"cell": {"a": 5.203, "c": 8.894}, "sites": [["Ba", "2b", 0, 0, 0.25], ["Al", "4f", "1/3", "2/3", 0.0541], ["O", "2c", "1/3", "2/3", 0.25], ["O", "6g", 0.6463, 0, 0]], "relaxed_in": "r²SCAN", "starting_structure": "a calculated one from the Materials Project"}, "ground_state": {"method": "r²SCAN", "program": "dft", "energy_above_hull_meV_per_atom": 0, "magnetic_order": "none"}, "notes_on_the_results": {"notes": ["Its energy isn't settled. It moves atoms over 5.1 Å away by up to 0.8 Å, so the whole supercell is changing its structure. In a supercell of 84 atoms that repeats every 10.3 Å, the calculation gave 5.21 eV for the exchange of Al–Ba (3.47 Å). The swap is set against the supercell relaxed without it, which lies 0.14 eV under the undistorted crystal. A lone swap's energy in this crystal may be very different, so nothing here counts as a value. A learned potential (PET-OMat) finds the crystal itself ready to distort, as DFT does, so DFT started from the undistorted crystal. Other minima weren't looked for, and one may be lower."]}, "run_times": {"this_property": ["The learned potential PET-OMat, relaxations of a supercell with an antisite pair (84 atoms, 1 defect position): 73 s on 16 vCPUs (Intel Xeon).", "r²SCAN relaxation in a fixed cell, 2 runs (84 atoms, 6 k-points): 12 min (19 steps) and 31 min (48 steps) on 16 vCPUs (AMD EPYC).", "r²SCAN single point, 4 runs (84 atoms): from 41 s (18 k-points) to 2.0 min (6 k-points, spin-polarised) on 16 vCPUs (AMD EPYC), summing to 5.0 min.", "r²SCAN single point, 2 runs (14 atoms): 9 s (36 k-points) and 19 s (108 k-points) on 4 vCPUs (AMD EPYC).", "Together these used 13 vCPU-hours.", "Its runs, timed or not, include those on the perfect crystal."]}}